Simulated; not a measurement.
{"formula": "C11H18Cl3N3O3", "space_group": "Pc", "property": "orbital make-up of the electronic states", "method": {"name": "r²SCAN+rVV10, with Löwdin's projections of the states", "program": "our DFT code", "known_error": "In our tests on 61 crystals, our DFT code and VASP agreed within 0.05 eV on a centre and 1 point on a share nine times in ten, but another choice of orbitals often changes a share by 10 to 60% of itself, and typically moves a centre by 0.1 eV, or by 0.3 for an early metal's d and 0.7 for a metal's p."}, "notes": ["Our DFT code projects the states on free atoms' orbitals, made orthogonal by Löwdin's method, and our own script averages over energy, so counts and shares are approximate.", "A shell's centre is the mean energy of the middle 80% of its filled states, over all its element's atoms, and its marks are the means around their 10% and 90% points. Its count includes its share of the bonds, so a formally empty shell has one too.", "Energies are from the valence-band top, and states are counted down to −12 eV. A shell may have gaps between its marks, so its centre is a mean and needn't be a level. Weight in a distant band can pull a mark far out, and the centre too.", "The shares of the highest filled and the lowest empty state are means over any states that are degenerate with them. Those within 0.3 eV can differ, since a flatter band nearby can outweigh that state.", "The rest of the states lies in shells that aren't named, such as most elements' outer s, or in no orbital, as between the atoms.", "The remaining notes are on the crystal's structure and ground state.", "In a crystal of molecules, the gap in r²SCAN+rVV10 was typically 35 to 45% narrower than by G₀W₀ in our tests."], "caution": "Some of these results are doubtful; see the notes after them.", "values": {"filled_shells": {"C 2p": {"electrons_per_atom": 2.6, "centre_eV": -5.0, "lower_mark_eV": -8.5, "upper_mark_eV": -2.1}, "H 1s": {"electrons_per_atom": 0.7, "centre_eV": -5.49, "lower_mark_eV": -10.5, "upper_mark_eV": -2.2}, "O 2p": {"electrons_per_atom": 4.7, "centre_eV": -2.63, "lower_mark_eV": -6.4, "upper_mark_eV": -0.2}, "N 2p": {"electrons_per_atom": 3.7, "centre_eV": -5.05, "lower_mark_eV": -9.5, "upper_mark_eV": -0.3}, "Cl 3p": {"electrons_per_atom": 5.1, "centre_eV": -2.43, "lower_mark_eV": -5.5, "upper_mark_eV": -1.1}}, "shares_within_0.3_eV_of_the_valence_band_top_percent": {"O 2p": 49, "N 2p": 26, "C 2p": 12, "Cl 3p": 8, "H 1s": 3, "the rest": 3}, "shares_within_0.3_eV_of_the_conduction_band_bottom_percent": {"C 2p": 43, "Cl 3p": 15, "N 2p": 12, "O 2p": 10, "H 1s": 6, "the rest": 14}, "shares_of_the_highest_filled_state_percent": {"O 2p": 51, "N 2p": 15, "Cl 3p": 15, "C 2p": 14, "H 1s": 2, "the rest": 3}, "shares_of_the_lowest_empty_state_percent": {"C 2p": 44, "O 2p": 12, "Cl 3p": 12, "N 2p": 11, "H 1s": 10, "the rest": 11}}, "structure": {"cell": {"a": 7.76, "b": 11.132, "c": 9.4, "beta": 115.07}, "sites": [["C", "2a", 0, 0.0082, 0], ["C", "2a", 0.0318, 0.4805, 0.6049], ["C", "2a", 0.1983, 0.0329, 0.6074], ["C", "2a", 0.4219, 0.292, 0.6047], ["C", "2a", 0.5185, 0.3538, 0.0305], ["C", "2a", 0.5154, 0.073, 0.6241], ["C", "2a", 0.5289, 0.3683, 0.8737], ["C", "2a", 0.5198, 0.2069, 0.4084], ["C", "2a", 0.5544, 0.2002, 0.5804], ["C", "2a", 0.763, 0.2259, 0.691], ["C", "2a", 0.9418, 0.3586, 0.597], ["H", "2a", -0.0057, 0.051, 0.8941], ["H", "2a", 0.1819, 0.4675, 0.6341], ["H", "2a", 0.2762, 0.0024, 0.4295], ["H", "2a", 0.2751, 0.2754, 0.5212], ["H", "2a", 0.3471, 0.2277, 0.7825], ["H", "2a", 0.3705, 0.1898, 0.3313], ["H", "2a", 0.4607, 0.3817, 0.5815], ["H", "2a", 0.5426, 0.4399, 0.0902], ["H", "2a", 0.5519, 0.0687, 0.7498], ["H", "2a", 0.5551, 0.2962, 0.3802], ["H", "2a", 0.6053, 0.009, 0.5983], ["H", "2a", 0.6069, 0.1414, 0.3817], ["H", "2a", 0.629, 0.2918, 0.1045], ["H", "2a", 0.7813, 0.2182, 0.8125], ["H", "2a", 0.8096, 0.4121, 0.7335], ["H", "2a", 0.8543, 0.1592, 0.6716], ["H", "2a", 0.9068, 0.0701, 0.4706], ["H", "2a", 0.9635, 0.4772, -0.0095], ["O", "2a", 0.2385, 0.0653, 0.744], ["O", "2a", 0.6327, 0.4471, 0.8596], ["O", "2a", 0.9743, 0.2792, 0.5202], ["N", "2a", 0.3198, 0.0343, 0.5413], ["N", "2a", 0.4271, 0.291, 0.7606], ["N", "2a", 0.832, 0.3429, 0.6734], ["Cl", "2a", 0.295, 0.2962, 0.0153], ["Cl", "2a", 0.9188, 0.1146, 0.101], ["Cl", "2a", 1.0157, 0.4166, 0.2451]], "relaxed_in": "r²SCAN+rVV10", "starting_structure": "a measured one from the Crystallography Open Database"}, "ground_state": {"method": "r²SCAN+rVV10", "program": "our DFT code", "energy_above_hull_meV_per_atom": 241, "magnetic_order": "none"}, "notes_on_the_results": {"notes": ["What a shell has below the lowest energy that is counted, as in the 2s bands of N, O and F, is left out, so its count can be short. That limit may run through a band here, so the marks and centres of H 1s may depend on it.", "The remaining notes are on the crystal's structure and ground state.", "Its volume ends 5% smaller than in the measured structure from which it began. The calculation leaves out thermal and zero-point expansion."]}, "run_times": {"this_property": ["Our DFT code, r²SCAN+rVV10 single point with density of states (76 atoms, 36 k-points, 280-point k-mesh for the density of states): 3.8 min on 16 vCPUs (AMD EPYC)."]}}